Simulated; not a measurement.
{"formula": "Tm4Zn5Ge6", "space_group": "Cmc2_1", "property": "plasma frequency and Fermi velocity", "method": {"name": "r²SCAN", "program": "Our DFT code and BoltzTraP2 26.3.1", "known_error": "In our tests on 28 metals, its plasma frequencies missed the measured ones by 13% in the median and were mostly too high, most of all in the magnets Fe and FeSn, at 1.7 and 2.6 times the measured."}, "notes": ["BoltzTraP2 interpolated the bands from 9328 irreducible k-points. The sums over the Fermi surface are at 300 K, without spin–orbit coupling. The plasma frequency is Drude's, unscreened. All electrons are taken to have one mean free path λ, which isn't calculated. Correlations that make electrons heavier are left out.", "The remaining notes are on the crystal's structure and ground state.", "Tm is calculated as trivalent, with its 4f electrons held in the core, so their moment and levels are left out. Its PAW file is pslibrary's, regenerated with an added f projector that was set by agreement with VASP."], "caution": "Some of these results are doubtful; see the notes after them.", "values": {"plasma_frequency_eV": 1.33, "rms_fermi_velocity_1e5_m_per_s": 4.21, "resistivity_times_mean_free_path_1e-16_ohm_m2": 127, "lowest_plasma_frequency_eV": 0.99, "highest_plasma_frequency_eV": 1.53, "resistivity_times_mean_free_path_along_best_axis_1e-16_ohm_m2": 99.6, "resistivity_times_mean_free_path_along_worst_axis_1e-16_ohm_m2": 215}, "structure": {"cell": {"a": 4.17, "b": 18.304, "c": 15.098}, "sites": [["Tm", "4a", 0, 0.0167, 0], ["Tm", "4a", 0, 0.0322, 0.2628], ["Tm", "4a", 0, 0.1683, 0.8035], ["Tm", "4a", 0, 0.1755, 0.4446], ["Zn", "4a", 0, 0.1509, 0.1266], ["Zn", "4a", 0, 0.3002, 0.1246], ["Zn", "4a", 0, 0.3454, 0.772], ["Zn", "4a", 0, 0.3502, 0.4809], ["Zn", "4a", 0, 0.4343, 0.1848], ["Ge", "4a", 0, 0.1135, 0.6174], ["Ge", "4a", 0, 0.2229, 0.9861], ["Ge", "4a", 0, 0.2275, 0.2652], ["Ge", "4a", 0, 0.431, 0.9054], ["Ge", "4a", 0, 0.4339, 0.6286], ["Ge", "4a", 0, 0.4397, 0.3539]], "relaxed_in": "r²SCAN", "starting_structure": "a measured one from the Crystallography Open Database"}, "ground_state": {"method": "r²SCAN", "program": "our DFT code", "energy_above_hull_meV_per_atom": 0, "magnetic_order_without_4f_moments": "none"}, "notes_on_the_results": {"notes": ["The plasma frequency is 1.53 eV along a, 1.41 along c and 0.99 along b, with a root mean square of 1.33. On their own k-mesh, these sums have 0.073 states per eV and atom at the Fermi level.", "The resistivity times λ is 99.6 × 10⁻¹⁶ Ω m² along a, 111 along c and 215 along b, with a harmonic mean of 127.", "In this method it has few carriers, whose number rests on a slight overlap of the bands, so these figures are only rough.", "The remaining notes are on the crystal's structure and ground state.", "The ground state's bands, in r²SCAN, touch or overlap only slightly, and that functional can close a real gap."]}, "run_times": {"this_property": ["Our DFT code, r²SCAN single point with band energies, 25 runs (30 atoms, 96 k-points): from 30 s (bands at 44 k-points) to 20 min (bands at 1,037 k-points) on 16 vCPUs, summing to 3.7 h.", "BoltzTraP2, band interpolation and Boltzmann transport, 5 runs (30 atoms, 7 bands): from 3 s (44 irreducible k-points) to 13 s (1,265 irreducible k-points) on 4 vCPUs (AMD EPYC), summing to 26 s.", "BoltzTraP2, band interpolation and Boltzmann transport, 2 runs (30 atoms, 7 bands): 35 s (3,440 irreducible k-points) and 5.5 min (9,328 irreducible k-points) on 32 vCPUs (AMD EPYC).", "Together these used 62 vCPU-hours."]}}